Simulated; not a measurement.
{"what": "The passage of one W atom through monolayer h-BN with no defect, at 6% biaxial tension.", "series": ["Metals through monolayer h-BN with no defect, at 6% biaxial tension (the metal changes)", "W through monolayer h-BN with no defect, under biaxial tension (the strain changes)"], "method": "Plane-wave PAW DFT in our DFT code, with a smooth cutoff about 510 eV, Gaussian smearing of 0.01 eV, a dipole correction and a search for lower electronic states at each minimum and top. Structures, and every value that names no other method, are from r²SCAN+rVV10 on Γ alone, at its own lattice constant. The values of HSE06+rVV10, rev-vdW-DF2, RPBE are single points at those structures, and not their own minima or saddles. HSE06's rVV10 has our DFT code's own fitted damping. RPBE has no dispersion. The periodic cell is neutral, with one guest, and the sheet free-standing, with no substrate, metal film or field. Energies are static, with no zero-point or thermal terms, and with collinear spin and no spin–orbit coupling.", "search": "The learned potential PET-MAD-S 1.6 proposed the structures: it dropped the atom on up to ten spots of each face (or of one, where they're alike) and put it at 16 random places in the sheet, all within 2.3 Å of the cell's middle, and relaxed 5 ways through, of which 2 had their minima relaxed in DFT. The minima and tops given here were then relaxed in r²SCAN+rVV10, with every atom free and the cell fixed, the tops by a climbing elastic band. The atom was also dropped on any of the usual sites that those lacked in r²SCAN+rVV10 itself. The path is the lowest over all those hops, which may be joined through copies by symmetry. Hops that looked far lower than the highest weren't climbed. No path was tried on which the atom stays behind in place of one of the sheet's, so a lower route may exist.", "lab_check": "The barriers are unchecked, as we found no measured one for a metal's passage through a known opening. Against related measurements, mostly on supported sheets or bulk crystals, r²SCAN+rVV10 missed two of our marks. Taking a top under the free atom's energy plus 0.3 eV as passable, it gave 4 of 5 reported outcomes (3 of them inferred with DFT's help), but not the only one that was blocked, Au at bilayer silica. For K on graphene it gave a binding 46% (0.46 eV) stronger, and a height just over 7% lower, than those on graphite, against marks of 25% and 7%. It met our marks on 6 bond lengths in graphene's holes (1.2% off on average; 4 are EXAFS fits of N-doped carbon powders) and on adatoms' sites and magnetism (5 of 6 right, but not Co's site).", "known_errors": "The search can miss a lower path or minimum. A second one, with other random starts and twice the effort, moved 5 of 58 random cases' barriers by over 0.1 eV: one down by 0.4 eV (53%), and four up by 8 to 14%. Another learned potential led DFT to a barrier over 0.1 eV lower in 2 of 27 (by 4 to 5%), and to such a deeper minimum in 1 of 28 (by 7% of its binding). Cells about twice as large moved 10 barriers by 0.05 eV on average (1.5% of their mean, but 45% of the smallest), and their binding energies by up to 7%, though the cases that depend most on the k-mesh weren't among them. In 4 cases VASP, on the same structures, differed by up to 0.02 eV in the barrier (at most 8%) and up to 0.13 eV in the binding energy (29% of that one).", "definitions": "A minimum counts if the guest has pulled none of the sheet's atoms from its place, or else only where no other was found. A landing is the lowest such one that an atom dropped from that side relaxed into, which can lie within the sheet, or at which the proposed paths stopped at over 0.5 Å from the middle on that side, if the way from there has the same top. A barrier is the path's top over that landing, so it leaves out the energy to get away again afterwards. The binding energy is the free atom's and the empty sheet's, less that of the deepest minimum that counts, which needn't lie on the path. A height is over the sheet's middle plane, as that lies about the atom. The solid metal is bcc W.", "empty_sheet": {"cell": "B36N36", "unstrained_lattice_constant_A": 2.499, "faces_are_alike": true, "widest_straight_channel_radius_to_the_nuclei_A": 1.53, "buckling_A": 0.0, "cell_moment_muB": {"r²SCAN+rVV10": 0.0, "HSE06+rVV10": 0.0, "rev-vdW-DF2": 0.0, "RPBE": 0.0}, "highest_filled_and_lowest_empty_level_from_the_upper_vacuum_eV": {"r²SCAN+rVV10": [-6.24, -1.36], "HSE06+rVV10": [-6.78, -1.17]}}, "free_atom_moment_muB": {"r²SCAN+rVV10": 6.0, "HSE06+rVV10": 6.0, "rev-vdW-DF2": 6.0, "RPBE": 6.0}, "outcome": "In r²SCAN+rVV10 the cell's moment is 6 μB at the upper landing and 0 at the top, so the barrier assumes that the spin changes freely on the way.", "energies": {"barrier_from_above_eV": {"r²SCAN+rVV10": 1.94, "HSE06+rVV10": 1.96, "rev-vdW-DF2": 1.48, "RPBE": 2.2}, "binding_energy_eV": {"r²SCAN+rVV10": 0.48, "HSE06+rVV10": 0.45, "rev-vdW-DF2": 0.5, "RPBE": -0.01}, "top_over_the_free_atom_eV": {"r²SCAN+rVV10": 1.46, "HSE06+rVV10": 1.5, "rev-vdW-DF2": 0.98, "RPBE": 2.21}, "deepest_minimum_over_the_solid_metal_eV": {"r²SCAN+rVV10": 7.88}, "top_over_the_solid_metal_eV": {"r²SCAN+rVV10": 9.82}}, "agreement": {"barrier_from_above": "The 4 functionals span 0.72 eV (37% of r²SCAN+rVV10's value), and agree on the sign.", "binding_energy": "The 4 functionals span 0.51 eV (106% of r²SCAN+rVV10's value), and differ in sign.", "top_over_the_free_atom": "The 4 functionals span 1.23 eV (84% of r²SCAN+rVV10's value), and agree on the sign."}, "rates": {"about": "log₁₀ of the passages a second of an atom at the upper landing, by Arrhenius's law with an assumed, and not calculated, attempt frequency of 10¹³ per second. It leaves out getting away on the far side, and the atom's leaving by easier ways.", "at_100_C": {"r²SCAN+rVV10": -13.2, "HSE06+rVV10": -13.5, "rev-vdW-DF2": -7.0, "RPBE": -16.7, "spread_in_decades": 9.7}, "at_400_C": {"r²SCAN+rVV10": -1.5, "HSE06+rVV10": -1.7, "rev-vdW-DF2": 1.9, "RPBE": -3.5, "spread_in_decades": 5.4}}, "landing_from_above": {"height_A": 2.47, "nearest_neighbours_A": {"N": [2.56], "B": [2.61]}, "guest_hirshfeld_moment_muB": 5.37, "guest_bader_charge_e": 0.16, "largest_move_of_a_sheet_atom_A": 0.05, "cell_moment_muB": {"r²SCAN+rVV10": 6.0, "HSE06+rVV10": 6.0, "rev-vdW-DF2": 6.0, "RPBE": 6.0}, "highest_filled_and_lowest_empty_level_from_the_upper_vacuum_eV": {"r²SCAN+rVV10": [-3.9, -2.25], "HSE06+rVV10": [-4.34, -2.37]}}, "top_of_the_path": {"height_A": 0.24, "nearest_neighbours_A": {"N": [1.95, 2.04, 2.37], "B": [2.0, 2.07, 2.39]}, "guest_hirshfeld_moment_muB": 0.1, "guest_bader_charge_e": 1.17, "sheet_bonds_opened": ["B–N from 1.53 to 3.31 Å", "B–N from 1.53 to 2.93 Å"], "largest_move_of_a_sheet_atom_A": 1.69, "cell_moment_muB": {"r²SCAN+rVV10": 0.0, "HSE06+rVV10": 0.0, "rev-vdW-DF2": 0.0, "RPBE": 0.0}, "highest_filled_and_lowest_empty_level_from_the_upper_vacuum_eV": {"r²SCAN+rVV10": [-4.5, -3.19], "HSE06+rVV10": [-4.94, -2.92]}, "energy_of_bending_the_sheet_alone_eV": 9.82}, "path": {"about": "From above to below, in r²SCAN+rVV10. Energies count from the landing from above, and the images' include the smearing's entropy.", "steps": [{"minimum_eV": 0.0, "height_A": 2.47, "nearest_neighbours_A": {"N": [2.56], "B": [2.61]}}, {"hop": "climbed", "top_eV": 0.66, "images_height_A": [2.47, 2.54, 2.45, 1.84, 1.64], "images_eV": [0.0, 0.01, 0.02, 0.66, 0.46], "images_cell_moment_muB": [6.0, 6.0, 6.0, 2.0, 2.0]}, {"minimum_eV": 0.46, "height_A": 1.64, "nearest_neighbours_A": {"B": [2.24, 2.25, 2.25], "N": [2.31, 2.31, 2.31]}}, {"hop": "a copy of another by symmetry", "top_eV": 0.94, "images_height_A": [1.64, 1.55, 1.31, 1.15, 1.07], "images_eV": [0.46, 0.94, 0.79, 0.46, 0.29], "images_cell_moment_muB": [2.0, 2.0, 2.0, 2.0, 2.0]}, {"minimum_eV": 0.29, "height_A": 1.07, "nearest_neighbours_A": {"N": [1.98, 1.99, 2.47], "B": [2.01, 2.12, 2.45]}}, {"hop": "climbed", "top_eV": 1.94, "images_height_A": [1.07, 0.24, -0.47, -0.87, -1.17, -1.14, -1.07], "images_eV": [0.29, 1.94, 1.58, 1.43, 0.95, 0.58, 0.29], "images_cell_moment_muB": [2.0, 0.0, 0.0, 2.0, 2.0, 2.0, 2.0]}, {"minimum_eV": 0.29, "height_A": -1.07, "nearest_neighbours_A": {"N": [1.98, 1.99, 2.47], "B": [2.01, 2.12, 2.45]}}, {"hop": "climbed", "top_eV": 0.94, "images_height_A": [-1.07, -1.15, -1.31, -1.55, -1.64], "images_eV": [0.29, 0.46, 0.79, 0.94, 0.46], "images_cell_moment_muB": [2.0, 2.0, 2.0, 2.0, 2.0]}, {"minimum_eV": 0.46, "height_A": -1.64, "nearest_neighbours_A": {"B": [2.24, 2.25, 2.25], "N": [2.31, 2.31, 2.31]}}, {"hop": "a copy of another by symmetry", "top_eV": 0.66, "images_height_A": [-1.64, -1.84, -2.45, -2.54, -2.47], "images_eV": [0.46, 0.66, 0.02, 0.01, 0.0], "images_cell_moment_muB": [2.0, 2.0, 6.0, 6.0, 6.0]}, {"minimum_eV": 0.0, "height_A": -2.47, "nearest_neighbours_A": {"N": [2.56], "B": [2.61]}}]}, "structures": {"about": "Cartesian positions in Å, from r²SCAN+rVV10, of the guest and of 24 of the sheet's atoms about its way.", "cell": [[15.896, 0.0, 0.0], [-7.948, 13.767, 0.0], [0.0, 0.0, 14.0]], "empty": ["B 0.00 1.53 0.00", "N 1.32 0.76 0.00", "B -1.32 3.82 0.00", "N 0.00 3.06 0.00", "B 2.65 -3.06 0.00", "B 1.32 -0.76 0.00", "N 2.65 -1.53 0.00", "B 2.65 1.53 0.00", "N 3.97 0.76 0.00", "B 1.32 3.82 0.00", "N 2.65 3.06 0.00", "B 3.97 -0.76 0.00", "N -3.97 0.76 0.00", "B -2.65 -3.06 0.00", "N -1.32 -3.82 0.00", "B -3.97 -0.76 0.00", "N -2.65 -1.53 0.00", "B -2.65 1.53 0.00", "N -1.32 0.76 0.00", "N -2.65 3.06 0.00", "B 0.00 -3.06 0.00", "N 1.32 -3.82 0.00", "B -1.32 -0.76 0.00", "N 0.00 -1.53 0.00"], "landing_from_above": ["W 0.00 2.47 2.48", "B 0.00 1.51 0.05", "N 1.34 0.76 0.00", "B -1.34 3.84 0.00", "N 0.00 3.07 -0.01", "B 2.65 -3.06 0.00", "B 1.33 -0.77 0.00", "N 2.65 -1.53 0.00", "B 2.66 1.53 0.00", "N 3.98 0.76 0.00", "B 1.34 3.84 0.00", "N 2.65 3.06 0.00", "B 3.98 -0.77 0.00", "N -3.98 0.76 0.00", "B -2.65 -3.06 0.00", "N -1.32 -3.83 0.00", "B -3.98 -0.77 0.00", "N -2.65 -1.53 0.00", "B -2.66 1.53 0.00", "N -1.34 0.76 0.00", "N -2.65 3.06 0.00", "B 0.00 -3.06 0.00", "N 1.32 -3.83 0.00", "B -1.33 -0.77 0.00", "N 0.00 -1.53 0.00"], "top_of_the_path": ["W -0.15 0.57 0.49", "B -0.55 2.30 1.40", "N 1.60 0.51 -0.37", "B -1.45 4.01 0.09", "N -0.12 3.33 0.44", "B 2.73 -3.17 -0.09", "B 1.55 -0.95 -0.24", "N 2.80 -1.68 -0.13", "B 2.75 1.44 -0.14", "N 4.07 0.70 -0.09", "B 1.30 3.87 0.15", "N 2.62 3.01 0.00", "B 4.08 -0.84 -0.10", "N -4.00 0.80 0.11", "B -2.65 -3.16 -0.06", "N -1.30 -3.91 -0.07", "B -3.95 -0.76 0.05", "N -2.66 -1.66 -0.02", "B -2.83 1.79 0.41", "N -1.74 1.54 1.30", "N -2.76 3.25 0.00", "B 0.06 -3.20 -0.08", "N 1.38 -3.92 -0.08", "B -1.32 -1.07 0.02", "N 0.10 -1.70 -0.14"]}, "run_times": ["relaxation with r²SCAN+rVV10 in our DFT code (2 atoms): 4 s on 8 vCPUs (AMD EPYC).", "starting structures, relaxed by the learned potential PET-MAD-S 1.6 (72 atoms): 60 s on 4 vCPUs (AMD EPYC).", "r²SCAN+rVV10 relaxations in our DFT code, with searches for lower electronic states, 13 runs (72 to 73 atoms): 28 to 818 s each on 16 vCPUs (AMD EPYC, AMD EPYC 9755, Intel Xeon).", "a search for resting places and paths, by the learned potential PET-MAD-S 1.6 (73 atoms): 1,091 s on 8 vCPUs (Intel Xeon).", "r²SCAN+rVV10 climbing elastic band in our DFT code, with a search for lower electronic states at its top, 7 runs (73 atoms): 437 to 2,606 s each on 16 vCPUs (AMD EPYC, AMD EPYC 9755, Intel Xeon).", "single points in our DFT code, with searches for lower electronic states, by r²SCAN+rVV10, rev-vdW-DF2, RPBE, 4 runs (1 to 73 atoms): 49 to 392 s each on 16 vCPUs (AMD EPYC, Intel Xeon).", "HSE06+rVV10 single point in our DFT code, started from r²SCAN+rVV10's, with searches for lower electronic states (73 atoms): 495 s on 16 vCPUs (Intel Xeon).", "HSE06+rVV10 single point in our DFT code, started from r²SCAN+rVV10's, with searches for lower electronic states (73 atoms): 29 s on one H100.", "single points in our DFT code, with searches for lower electronic states, by r²SCAN+rVV10 (72 atoms): 174 s on 16 vCPUs (Intel Xeon).", "HSE06+rVV10 single point in our DFT code, started from r²SCAN+rVV10's, with searches for lower electronic states, 2 runs (1 to 72 atoms): 19 to 25 s each on one H200.", "r²SCAN+rVV10 relaxation of the solid metal in our DFT code (1 atoms): 9 s on 8 vCPUs (AMD EPYC)."]}